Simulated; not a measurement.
{"material": "amorphous Hf₇₄Mg₁₉Al₇ oxide", "nominal_atomic_percent": {"Al": 2.52, "Hf": 26.67, "Mg": 6.85, "O": 63.96}, "how_its_cells_were_made": "The learned potential PET-MAD-S 1.6 cooled 6 melts of about 100 atoms (starting temperature 4200 to 4500 K) at 92 to 98 K/ps, with its pressure corrected to DFT's, to 45% of their starting temperature, and then to 300 K in a few ps. VASP, in r²SCAN+rVV10 without spin, then relaxed each glass's atoms and volume at 0 K. Springs kept the hot anions from pairing. So fast a quench leaves more disorder than a real glass has, and the composition may really crystallise or unmix.", "cell": "Number 4 of 6. One cell's values scatter about the glass's.", "atoms_in_the_cell": {"Al": 2, "Hf": 27, "Mg": 7, "O": 64}, "structure": {"method": "A learned potential's quench, last relaxed in r²SCAN+rVV10 by our DFT code.", "cubic_cell_side_angstrom": 10.652, "positions_angstrom": {"Al": [[9.34, 1.51, 9.7], [7.07, 1.07, 8.07]], "Hf": [[0.89, 7.38, 8.98], [3.92, 5.03, 5.19], [2.0, 1.28, 2.48], [3.33, 5.11, 9.87], [5.7, 7.63, 5.6], [6.36, 5.86, 8.19], [2.34, 5.76, 2.53], [9.54, 4.67, 8.1], [2.58, 8.18, 4.72], [0.29, 9.7, 6.51], [8.12, 1.56, 2.39], [10.31, 3.56, 4.05], [6.94, 2.85, 5.87], [2.42, 1.45, 9.84], [8.63, 6.88, 10.64], [0.01, 4.25, 0.76], [5.3, 3.33, 2.82], [10.54, 9.87, 0.32], [2.93, 8.84, 1.43], [6.03, 3.16, 10.11], [7.67, 9.02, 2.61], [8.06, 8.98, 8.36], [5.66, 6.12, 1.09], [3.44, 10.29, 7.01], [9.34, 7.01, 5.55], [5.19, 0.12, 3.88], [5.21, 8.74, 9.42]], "Mg": [[1.36, 2.27, 6.29], [4.95, 0.5, 0.87], [1.48, 5.26, 6.72], [10.56, 8.64, 3.09], [8.17, 5.91, 3.03], [3.96, 2.92, 7.74], [8.96, 0.7, 5.18]], "O": [[9.43, 5.28, 4.52], [9.93, 3.25, 9.64], [7.19, 8.29, 10.09], [2.9, 0.2, 0.8], [4.8, 9.1, 0.67], [3.56, 4.36, 3.25], [3.75, 6.83, 1.38], [9.04, 8.87, 6.55], [10.56, 0.9, 6.2], [5.44, 3.74, 4.88], [8.3, 6.5, 8.49], [4.07, 1.53, 2.69], [2.56, 1.37, 7.69], [0.49, 0.72, 9.71], [4.68, 4.29, 0.78], [4.89, 6.69, 9.65], [8.88, 7.76, 3.73], [1.47, 8.41, 0.03], [1.72, 7.7, 2.8], [9.6, 2.97, 2.17], [9.36, 8.57, 1.35], [4.34, 6.93, 4.23], [1.51, 2.44, 0.99], [6.99, 5.29, 10.31], [9.09, 0.72, 0.69], [6.44, 1.78, 3.83], [4.6, 1.78, 10.07], [10.56, 6.4, 7.22], [5.81, 2.28, 7.49], [6.39, 5.02, 2.67], [1.43, 8.95, 7.89], [0.88, 10.19, 2.13], [9.24, 5.56, 1.4], [8.85, 10.55, 3.4], [2.1, 6.1, 5.0], [1.24, 2.23, 4.13], [6.61, 2.55, 1.35], [9.77, 8.45, 9.5], [6.33, 9.07, 4.24], [5.09, 5.85, 6.59], [8.82, 0.18, 8.56], [0.43, 8.28, 5.02], [4.7, 0.45, 5.72], [2.58, 3.38, 9.3], [1.83, 5.26, 0.6], [7.72, 4.25, 7.27], [3.89, 8.42, 6.3], [7.41, 6.65, 5.64], [6.52, 10.6, 2.05], [2.85, 3.82, 6.36], [0.05, 3.82, 6.66], [10.34, 5.78, 9.81], [7.17, 7.24, 1.75], [8.64, 2.53, 4.51], [2.32, 6.1, 8.44], [2.07, 10.07, 5.53], [7.57, 1.02, 6.38], [3.53, 9.56, 3.31], [7.62, 2.15, 9.41], [4.99, 4.34, 8.77], [0.72, 4.67, 2.73], [6.24, 7.92, 7.64], [6.34, 10.22, 8.57], [3.67, 9.9, 8.96]]}}, "density": {"method": "The volume that VASP's r²SCAN+rVV10 gave after the learned potential's quench.", "known_error": "It was 4% from the measured density (root mean square) in 45 oxide glasses and dense films.", "g_per_cm3": 8.34}, "thermal_conductivity": {"method": "Calculated by the harmonic theory of Allen and Feldman, in r²SCAN+rVV10 without spin, by our plane-wave PAW DFT code. That relaxed the cell's atoms again at its volume, to 0.003 eV/Å, and found its force constants by perturbation theory, at 500 eV and Γ. They were interpolated to 4×4×4 wavevectors, with the long-ranged forces of the Born charges. A mode's diffusivity sums its couplings to the others by the heat flux, and we gave that sum's delta function a Gaussian's standard deviation of 1.2 meV, which is four spacings of the lower half of the modes. The modes have Bose–Einstein statistics, and the structure is frozen at every temperature. Anharmonicity, the long free paths of sound waves, any electrons' heat and a film's interfaces are left out.", "known_error": "It usually reads low, and it failed its check on films. For about 55 bulk oxide glasses at room temperature, it gave a median 0.8 of the measured value, and 0.65 to 1.1 for eight in ten. About a quarter of those were measured as diffusivities, which we multiplied by our own heat capacities. For 19 oxide and nitride films the median was 0.8 too, but that range was 0.5 to 1.6, and it predicted the changes between one laboratory's films no better than assuming none. In–Zn and In–Ga–Zn oxides read 0.45 to 0.75, and no oxide of Hf or Zr could be checked. Other temperatures are nearly unchecked, and the cold values can be much lower still, as Si₃N₄'s was at 100 K.", "at_300_k_w_per_m_k": 0.822, "along_x_y_and_z_at_300_k_w_per_m_k": [0.867, 0.797, 0.802], "by_temperature_w_per_m_k": {"100 K": 0.389, "150 K": 0.548, "200 K": 0.67, "250 K": 0.759, "300 K": 0.822, "400 K": 0.901, "500 K": 0.945, "600 K": 0.971}}, "dielectric_response": {"method": "Perturbation theory in r²SCAN+rVV10 by our DFT code, on a shifted 2×2×2 mesh, with the ions' part from the harmonic modes at Γ. One soft mode can dominate that part in a cell.", "known_error": "These weren't themselves checked against measurements. In 356 oxide cells both constants were a median 2% above those of a method in VASP, whose static constant erred by about 25% against measured oxides. That one was 1.6 to 1.8 times too high for five of nine films with much La or Zr, and only 0.4 to 0.6 of the four highest measured constants, those of Nb₂O₅, SrTa₂O₆, LaLuO₃ and a bismuth borate.", "electronic_dielectric_constant": 4.07, "static_dielectric_constant": 17.8, "mean_born_charges_e": {"Al": 3.03, "Hf": 4.91, "Mg": 2.15, "O": -2.4}}, "run_times": ["r²SCAN+rVV10 relaxation, perturbation theory with a field and Allen–Feldman sums in our DFT code (100 atoms): 809 s on 16 vCPUs (AMD EPYC)."]}